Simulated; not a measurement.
{"formula": "Mg2ZnN2", "space_group": "I4/mmm", "property": "elastic stiffness", "method": {"name": "r²SCAN, from the stresses under strains of about 1% with the atoms relaxed, at 0 K", "program": "dft", "known_error": "In our tests of r²SCAN on semiconductors and insulators without moments, the bulk modulus was typically 6% from the measured one (167 crystals), and the shear modulus 4%, mostly too high (57)."}, "notes": ["The constants are the independent ones, in Voigt's notation, with x along a and y in the plane of a and b.", "The first three moduli are a polycrystal's, as Hill's means of Reuss's and Voigt's bounds, and they give the sound speeds and the Debye temperature. The hydrostatic bulk modulus is a single crystal's, in the limit of zero pressure. The minimum conductivity is Cahill's estimate of what vibrations alone would carry in the same solid fully disordered, at high temperature, and isn't the crystal's.", "An elastically stable crystal can still have unstable vibrations."], "caution": "Some of these results are doubtful; see the notes after them.", "structure": {"cell": {"a": 3.128, "c": 12.133}, "sites": [["Mg", "4e", 0, 0, 0.3277], ["Zn", "2a", 0, 0, 0], ["N", "4e", 0, 0, 0.1504]], "relaxed_in": "r²SCAN", "starting_structure": "a calculated one, made by putting other elements into a structure from the Materials Project or the Crystallography Open Database and relaxing it with the learned potential PET-OMat"}, "values": {"bulk_modulus_GPa": 121, "shear_modulus_GPa": 63.4, "young_modulus_GPa": 162, "poisson_ratio": 0.28, "elastically_stable": true, "elastic_constants_GPa": {"C11": 258, "C12": 14.7, "C13": 48.4, "C33": 377, "C44": 34.3, "C66": 45.3}, "density_g_per_cm3": 3.97, "hydrostatic_bulk_modulus_GPa": 118, "bulk_modulus_bounds_GPa": [118, 124], "shear_modulus_bounds_GPa": [52.0, 74.9], "universal_anisotropy_index": 2.3, "bulk_over_shear_modulus": 1.91, "young_moduli_along_x_y_z_GPa": [252, 252, 360], "linear_compressibilities_along_x_y_z_per_TPa": [3.35, 3.35, 1.79], "longitudinal_sound_speed_km_per_s": 7.19, "transverse_sound_speed_km_per_s": 4.0, "mean_sound_speed_km_per_s": 4.45, "debye_temperature_K": 581, "minimum_lattice_thermal_conductivity_W_per_m_K": 1.6}, "ground_state": {"method": "r²SCAN", "program": "dft", "energy_above_hull_meV_per_atom": 14, "magnetic_order": "none"}, "notes_on_the_results": {"notes": ["The crystal is so anisotropic that its polycrystal's shear modulus, and what follows from that, is only a rough guide.", "The remaining notes are on the crystal's structure and ground state.", "At its size, the gap in r²SCAN is typically 20 to 40% too narrow, by our tests, and can be under half the real one."]}, "run_times": {"this_property": ["r²SCAN relaxation in a fixed cell for the elastic constants, 4 runs (5 atoms, 1,125 k-points): from 8 s to 15 s (both of those: 5 steps) on 16 vCPUs (AMD EPYC), summing to 42 s.", "r²SCAN relaxation in a fixed cell for the elastic constants (5 atoms, 1,125 k-points, 3 steps): 22 s on 4 vCPUs (Intel Xeon).", "Together these used 13 vCPU-minutes."]}}